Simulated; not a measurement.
{"formula": "Ba2InSnTe5", "space_group": "Cmc2_1", "property": "Bader charges", "method": {"name": "r²SCAN+rVV10, with Bader's analysis of the density", "program": "our DFT code", "known_error": "In our tests on over 100 crystals, our DFT code's and VASP's mean charges of an element differed by 0.01 e in the median, and by about 0.3 e at most, in perchlorates, where our DFT code's match a calculation with all the electrons."}, "notes": ["Sites are numbered by element in the order of the structure's list, and are given only where an element's atoms differ by 0.05 e or more.", "A Bader charge is not an oxidation state: in a salt it's usually smaller, and in an alloy it also counts how the atoms share the space.", "Our own script averages the atoms' charges, and gives any maximum of the density on a bond between two like atoms of a non-metal or metalloid to those atoms.", "Electrons between the atoms, as in an electride, count as an atom's unless the density has a maximum there.", "The values leave out spin–orbit coupling."], "structure": {"cell": {"a": 4.611, "b": 20.685, "c": 13.63}, "sites": [["Ba", "4a", 0, 0.1121, 0], ["Ba", "4a", 0, 0.1247, 0.3783], ["In", "4a", 0, 0.432, 0.238], ["Sn", "4a", 0, 0.2229, 0.6624], ["Te", "4a", 0, 0.0488, 0.6234], ["Te", "4a", 0, 0.2804, 0.0161], ["Te", "4a", 0, 0.303, 0.3173], ["Te", "4a", 0, 0.36, 0.6865], ["Te", "4a", 0, 0.5002, 0.412]], "relaxed_in": "r²SCAN+rVV10", "starting_structure": "a calculated one from the Alexandria database"}, "values": {"mean_charges_e": {"Ba": 1.41, "In": 0.79, "Sn": 0.77, "Te": -0.87}, "charges_of_unlike_sites_e": {"Te1": -0.72, "Te2": -0.84, "Te3": -0.76, "Te4": -1.03, "Te5": -1.01}, "mean_basin_volumes_Å3": {"Ba": 28.5, "In": 23.5, "Sn": 24.8, "Te": 43.9}}, "ground_state": {"method": "r²SCAN+rVV10", "program": "our DFT code", "energy_above_hull_meV_per_atom": 20, "magnetic_order": "none"}, "run_times": {"this_property": ["Our DFT code, r²SCAN+rVV10 single point with Bader charges (18 atoms, 144 k-points): 92 s on 16 vCPUs (Intel Xeon)."]}}